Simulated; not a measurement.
{"formula": "TiOF2", "space_group": "P4/mmm", "property": "refractive index and optical absorption", "method": {"name": "r²SCAN by independent particles, moved to HSE06's gap, without excitons, local fields, phonons or spin–orbit coupling", "program": "dft", "known_error": "In our tests on 54 crystals with direct gaps over 1.2 eV, it missed the refractive index measured below the gap by 3% on average, while Abbe numbers were about a quarter too high, and absorption near the edge was often only half the measured."}, "notes": ["The onsets share the error of HSE06's gap. In our tests on 25 oxides of early transition metals to which it gave 2 to 4 eV, HSE06 missed the measured gap, mostly an edge of absorption, by 0.4 eV on average, and was usually too wide.", "The remaining notes are on the crystal's structure and ground state.", "The gap of a halide in r²SCAN is typically 25 to 35% too narrow, by our tests."], "structure": {"cell": {"a": 3.904, "c": 3.664}, "sites": [["Ti", "1a", 0, 0, 0], ["O", "1b", 0, 0, 0.5], ["F", "2f", 0, 0.5, 0]], "relaxed_in": "r²SCAN", "starting_structure": "a calculated one from the Materials Project"}, "values": {"refractive_index_at_long_wavelengths": 1.86, "electronic_permittivity": 3.59, "refractive_index_at_589_nm": 1.93, "refractive_index_at_589_nm_by_polarisation": {"across c": 1.64, "along c": 2.52}, "birefringence_at_long_wavelengths": 0.744, "birefringence_at_589_nm": 0.878, "abbe_number": 16, "onset_of_direct_absorption_at_1_per_μm_eV": 4.03, "onset_above_band_gap_eV": 0.19, "onset_of_direct_absorption_at_10_per_μm_eV": 4.07, "direct_absorption_at_589_nm_per_μm": 0, "efficiency_of_an_ideal_solar_cell_0.5_μm_thick_by_direct_absorption_percent": 0.0}, "ground_state": {"method": "r²SCAN", "program": "dft", "energy_above_hull_meV_per_atom": 109, "magnetic_order": "none"}, "notes_on_the_results": {"notes": ["Every transition is moved up by 1.25 eV, which makes the least direct gap 3.84 eV, as in HSE06. That is also its band gap.", "The transition across r²SCAN's least direct gap, at Γ, is weak: its Kane energy 2|p|²/m is 0.04 eV, as a mean over polarisations (0.06 across c and 0.00 along c). That is summed over the 2 transitions within about 0.03 eV of the lowest. The first transition at that point whose mean Kane energy is 1 eV or more lies 0.22 eV higher.", "Some polarisation reaches 1 per μm at 4.02 eV, and at 4.14 eV all of them do, a spread of 0.12 eV. By axis, it is first reached at 4.14 eV across c and 4.02 eV along c.", "Up to 11 eV, the mean ε₂, smoothed by 0.1 eV, has peaks of 4.3 at 4.3 eV, 5.2 at 5.5 eV, 4.0 at 7.8 eV and 3.5 at 10.5 eV.", "The mean indices, the absorption, its onsets and the efficiency are from n and k averaged over the three principal polarisations, whose permittivities are the eigenvalues of the complex tensor. The electronic permittivity is the mean of those eigenvalues in the static limit, and so needn't be the mean index squared.", "The remaining notes are on the crystal's structure and ground state.", "The crystal lies 109 meV per atom above another structure of this formula, one from our own calculations in space group P3_121."]}, "run_times": {"this_property": ["HSE06 single point with band energies (4 atoms, 224 k-points, bands at 4 k-points): 6 s on 16 vCPUs (Intel Xeon 6975P-C).", "r²SCAN single point with independent-particle optics (4 atoms, 288 k-points, 34 bands, k·p interpolation between the k-points): 11 s on 4 vCPUs (Intel Xeon).", "r²SCAN single point with independent-particle optics (4 atoms, 288 k-points, 1 k-point for the optics, 13 empty bands): 6 s on 4 vCPUs (Intel Xeon).", "Together these used 2.7 vCPU-minutes."]}}